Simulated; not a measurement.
{"formula": "Li2(OH)I", "space_group": "Pnma", "property": "point defect", "of": {"defect": "interstitial I"}, "method": {"name": "DD-RSH-CAM supercell at one k-point, with the atoms held where r²SCAN left them after a search in PBEsol, and corrected for its size", "program": "VASP 6.6.1, with our DFT code for the band gap and the permittivities, and pydefect 0.10.1 for the correction"}, "notes": ["Charges from +1 to −1 were calculated, in a supercell of 80 atoms whose images lie 12.3 Å apart. There, at one mean-value k-point, away from Γ, VASP relaxed twelve defect structures with PBEsol, and then, with r²SCAN, the best at each charge that the defect held. A relaxation stops, often at its first step in the second functional, once it is predicted to gain under 4 meV more in the first or 8 meV in the second, and that gain is counted. One that runs out of steps may have up to 50 meV left. The size correction (after Kumagai and Oba) uses a static permittivity of 4.3 to 5.0 by axis.", "Each charge's spin was chosen at a k-point that splits degenerate levels, and in PBEsol unless another came close there, so a higher one may be the true one. Only its likeliest places were calculated, so a lower one may have been missed. Only the nearest neighbours are listed, so longer bonds may be left out.", "The remaining notes are on the crystal's structure and ground state.", "The gap in r²SCAN is typically 20 to 30% too narrow, by our tests.", "With spin–orbit coupling a gap in r²SCAN is usually too narrow, so it needn't be nearer the real one than the gap without."], "caution": "Some of these results are doubtful; see the notes after them.", "values": {"host_band_gap_eV": 7.33, "stable_charges": [1, 0, -1], "transition_levels": [{"charges": "+1/0", "above_valence_band_eV": 2.73, "below_conduction_band_eV": 4.6}, {"charges": "0/-1", "above_valence_band_eV": 2.91, "below_conduction_band_eV": 4.42}]}, "structure": {"cell": {"a": 10.335, "b": 5.556, "c": 6.664}, "sites": [["Li", "8d", 0.1095, 0.0004, 0.061], ["O", "4c", 0.4804, 0.25, 0.4177], ["H", "4c", 0.4499, 0.25, 0.2804], ["I", "4c", 0.3258, 0.25, 0.9154]], "relaxed_in": "r²SCAN", "starting_structure": "a calculated one from the Materials Project"}, "ground_state": {"method": "r²SCAN", "program": "our DFT code", "energy_above_hull_meV_per_atom": 0, "magnetic_order": "none"}, "notes_on_the_results": {"notes": ["VASP then ran DD-RSH-CAM on three of the defect's structures and on the perfect cell, with the atoms held. Those are the states that were stable in r²SCAN or might become so, and the hybrid hasn't tested any other charge. The valence-band top is the perfect cell's highest level, moved by r²SCAN's step from its k-point to the true top, and the gap of 7.3 eV is DD-RSH-CAM's by our DFT code. These values leave out spin–orbit coupling, which narrows the ground state's gap by 0.24 eV. DD-RSH-CAM's share of exact exchange falls from 100% at short range to 37% at long range, which is the inverse of the crystal's electronic permittivity, and is half way between at 0.4 Å.", "As the Fermi level rises through the gap, the defect's charge goes from +1 to 0, then −1. (+1/0) lies 2.73 eV above the valence-band top and 4.60 eV below the conduction-band bottom. (0/−1) lies 2.91 eV above the valence-band top and 4.42 eV below the conduction-band bottom.", "Counting from the valence-band top, the study from r²SCAN's energies, in HSE06's gap of 5.4 eV, has (+1/0) at 1.66 eV; (0/−1) at 1.97 eV. That puts (+1/0) 3.79 eV and (0/−1) 3.48 eV below HSE06's conduction-band bottom.", "At a charge of −1, it has 4 Li at 2.79 to 2.94 Å, 1 H at 3.07 Å and 1 O at 3.41 Å, and 2 I atoms have moved 1.0 Å away from it. At a charge of 0, with one unpaired electron and 77% of the atoms' spin on two I, it has 4 Li at 2.93 to 3.07 Å, 2 H at 3.03 to 3.43 Å, 2 I at 3.36 to 3.38 Å and 2 O at 3.39 to 3.55 Å. At a charge of +1, it has 2 H at 2.53 to 2.68 Å, 2 I at 2.91 to 2.97 Å and 1 Li at 3.37 Å, and one I atom has moved 1.0 Å away from it.", "At a charge of +1, DD-RSH-CAM leaves a force of 0.9 eV/Å, net of any in the perfect cell, on an atom, so that state might gain up to some tenths of an eV by relaxing.", "The charge 0 is stable by only 0.09 eV, which is within this method's error, so it may not be stable at all. In our tests on nine oxides of Zn, Cd or main-group metals, DD-RSH-CAM's gap was always wider than the measured one, by 0.7 eV on average. So this gap may be too wide, and levels may lie nearer one edge or both than is given.", "The remaining notes are on the crystal's structure and ground state.", "The competing phase LiI in space group P6_3mc has its ions in tetrahedra, and isn't the usual form, which is rock salt."], "on_the_method": {"known_error": "This sort of defect wasn't checked systematically, but donors' levels deeper than 0.1 eV were 0.4 eV from measured ones on average, and anion vacancies' 0.2 eV."}}, "run_times": {"this_property": ["Our DFT code, r²SCAN DFPT permittivity and Born charges with their ground state (20 atoms, 24 k-points, further k-points of its own for the field's response): 18 s on 16 vCPUs (AMD EPYC).", "Our DFT code, RPA@r²SCAN dielectric matrix at one q-point with its ground state (20 atoms, 2 k-points, 1,596 empty bands, 150 eV screening cutoff): 42 s on 16 vCPUs (AMD EPYC).", "Our DFT code, DD-RSH-CAM single point (20 atoms, 18 k-points): 42 s on 16 vCPUs (AMD EPYC).", "Our DFT code, DD-RSH-CAM's screened stand-in single point with band energies (20 atoms, 18 k-points, bands at 2 k-points): 80 s on 16 vCPUs (AMD EPYC).", "Our DFT code, r²SCAN single point (20 atoms, 24 k-points): 11 s on 4 vCPUs (AMD EPYC).", "Our DFT code, HSE06 single point with band energies (20 atoms, 18 k-points, bands at 2 k-points): 52 s on 16 vCPUs (AMD EPYC).", "Our DFT code, r²SCAN single point with band energies (20 atoms, 64 k-points, bands at 4 k-points): 17 s on 4 vCPUs (AMD EPYC).", "Our DFT code, r²SCAN DFPT Γ-point phonons, permittivity and Born charges with their ground state (20 atoms, 24 k-points, further k-points of its own for the field's response): 28 s on 16 vCPUs (AMD EPYC).", "pydefect, finite-size charge corrections, 14 runs: 2 to 3 s each on 4 vCPUs, summing to 32 s.", "Its runs, timed or not, include those on the perfect crystal, and the semilocal search for the defect's structures."]}}